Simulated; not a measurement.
{"formula": "AlTe", "space_group": "C2/m", "property": "electric field gradients and quadrupole couplings", "method": {"name": "r²SCAN+rVV10", "program": "dft", "known_error": "In our tests on 74 crystals, 83 quadrupole couplings of various elements lay typically 10% from the measured ones, and within 25% four times in five, though small ones can be far off."}, "notes": ["The gradients are for atoms at rest. Vzz is the tensor's principal value of largest size. A coupling is the size of eQVzz/h, for the isotope's tabulated quadrupole moment Q (Stone, IAEA, INDC(NDS)-0833, 2021). A site's number counts its element's sites in the structure's order.", "Spin–orbit coupling is left out, which can move the gradients at and beside Te. In our tests it moved some heavy elements' by next to nothing, and Bi's in Bi₂Se₃ by over half.", "The remaining notes are on the crystal's structure and ground state.", "The gap in r²SCAN+rVV10 is typically 20 to 30% too narrow, by our tests."], "values": {"sites": {"Al1": {"Vzz_1e21_V_per_m2": -3.39, "asymmetry": 0.09, "Vzz_axis": "towards a neighbouring Al", "isotope": "27Al", "quadrupole_coupling_size_MHz": 12.0, "highest_NQR_line_MHz": 3.6}, "Al2": {"Vzz_1e21_V_per_m2": -3.34, "asymmetry": 0.03, "Vzz_axis": "towards a neighbouring Al", "isotope": "27Al", "quadrupole_coupling_size_MHz": 11.9, "highest_NQR_line_MHz": 3.56}, "Al3": {"Vzz_1e21_V_per_m2": -3.31, "asymmetry": 0.05, "Vzz_axis": "towards a neighbouring Al", "isotope": "27Al", "quadrupole_coupling_size_MHz": 11.7, "highest_NQR_line_MHz": 3.52}, "Te1": {"Vzz_1e21_V_per_m2": -12.0, "asymmetry": 0.2}, "Te2": {"Vzz_1e21_V_per_m2": -11.3, "asymmetry": 0.39}, "Te3": {"Vzz_1e21_V_per_m2": -10.2, "asymmetry": 0.27}}}, "structure": {"cell": {"a": 17.989, "b": 4.093, "c": 10.701, "beta": 106.44}, "sites": [["Al", "4i", 0.0656, 0, 0.0864], ["Al", "4i", 0.255, 0, 0.6962], ["Al", "4i", 0.3592, 0, 0.5782], ["Te", "4i", 0.0451, 0, 0.3265], ["Te", "4i", 0.3432, 0, 0.3234], ["Te", "4i", 0.344, 0, 0.9431]], "relaxed_in": "r²SCAN+rVV10", "starting_structure": "a calculated one from the Alexandria database"}, "ground_state": {"method": "r²SCAN+rVV10", "program": "dft", "energy_above_hull_meV_per_atom": 3, "magnetic_order": "none"}, "notes_on_the_results": {"notes": ["By Löwdin's projections, Al1's p orbital along the axis of Vzz holds 0.78 electrons, and the two across it 0.55 each on average; Al2's p orbital along the axis of Vzz holds 0.79 electrons, and the two across it 0.56 each on average; Al3's p orbital along the axis of Vzz holds 0.78 electrons, and the two across it 0.56 each on average. These counts move charge from anions to cations, so they compare only between sites with like neighbours, and to about 0.03 electron. In our tests such counts followed large changes of a gradient, but not always those of about 10%.", "The remaining notes are on the crystal's structure and ground state.", "An estimate puts this formula's other structure higher. It rests on a stored DFT result in the DFT code's r²SCAN, shifted by a fit to the scale of the DFT code's r²SCAN+rVV10. Only the shift depends on a structure that a learned potential relaxed."]}, "run_times": {"this_property": ["r²SCAN+rVV10 single point with electric field gradients (12 atoms, 120 k-points): 15 s on 16 vCPUs (AMD EPYC).", "r²SCAN+rVV10 single point (12 atoms, 120 k-points): 11 s on 16 vCPUs (AMD EPYC).", "Together these used 6.9 vCPU-minutes."]}}